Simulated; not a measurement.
{"material": "amorphous SiO₂/largely crystalline HfO₂ with an oxide layer of 50% Ce and 50% Ga", "family": "dipole layers between amorphous silica and largely crystalline hafnia", "design": {"dopant": "Ce", "codopant": "Ga", "share": 50}, "added_cations_1e14_per_cm2": {"Ce": 3.63, "Ga": 3.63}, "method": "Learned potentials made this structure. NEP89 quenched the two films, and PET-MAD relaxed them, and then, with every mass set to 25 u, melted the middle of the stack at 5000 K, held it at 3200 K for 4.5 ps, cooled it to 1400 K in 9 ps and then to 100 K, and relaxed it. r²SCAN at 500 eV (PAW, Γ point, dipole correction) then relaxed it for up to 12 steps, towards 0.12 eV/Å. Atoms tagged 0 stayed where the potentials put them, and those tagged 2 moved as one body. The undoped stacks' and crystalline oxides' values were calculated beforehand in the DFT code, with the same PAW files. A threshold shift is the vacuum step of a blank, which is the same stack with a layer of HfO₂, less this stack's.", "check_against_measurements": "This method missed its check: for six elements, differences between mean shifts were 0.32 V off, where 0.25 was allowed and predicting no change gives 0.44. That supports a large change's direction, and not its size. The other quantities are unchecked. No measured shift was compared for Ce. No measured shift was compared for Ga.", "limits": "There is no silicon channel, gate metal or fixed charge, and the layer was put at the interface by hand. The potentials have no explicit long-range electrostatics. PET-MAD's energies favour large dipoles more than r²SCAN's do, so it probably exaggerates differences between layers. The slab's free faces can set its gap. The melt's height is fixed by an assumed volume for each oxide, which the added thickness mostly repeats.", "note": "This is one small glass. Its step scatters from glass to glass by 0.6 to 1.2 V, depending on the layer, so only the mean of many is a prediction. A state's shares are as the DFT code divides it among the atoms, and another division would give other shares.", "zero_of_the_shifts": "The blank only adds HfO₂ to HfO₂, which should shift nothing, yet its vacuum step lies 0.26 ± 0.05 V from that of the stack with no layer, for an unknown cause. So the zero of these shifts is unsure by about that much, and those from the blank were mostly more negative than the measured ones. This layer's mean shift is negative from the blank and positive from the stack with no layer, so the calculation doesn't show which way it moves a threshold.", "threshold_shift_of_all_cells_V": {"mean": -0.253, "standard_error": 0.059, "cells": 126, "mean_from_the_stack_with_no_layer": 0.024}, "r2SCAN": {"vacuum_step_hafnia_less_silica_eV": -0.926, "slab_gap_eV": 0.842, "highest_filled_state_shares": {"O": 0.94, "Si": 0.0, "Hf": 0.01, "Ga": 0.04, "Ce": 0.0}, "lowest_empty_state_shares": {"O": 0.03, "Si": 0.0, "Hf": 0.0, "Ga": 0.0, "Ce": 0.97}, "threshold_shift_V": -0.769, "largest_force_left_eV_per_angstrom": 0.075, "dopants": {"Ce": {"effective_coordination_number": 4.45, "oxygen_bond_angstrom": 2.209, "share_of_its_oxygens_on_Si": 0.31, "share_of_its_oxygens_on_Hf": 0.62}, "Ga": {"effective_coordination_number": 4.06, "oxygen_bond_angstrom": 1.875, "share_of_its_oxygens_on_Si": 0.19, "share_of_its_oxygens_on_Hf": 0.69}}, "Si_O_Si_bridges": 42, "oxygens_on_one_Si": 12, "O_O_bonds": 0}, "structure_from_the_learned_potentials": {"cell_angstrom": [10.5, 10.5, 29.0], "elements": "O O O O O Si Si O O O O O O O Si O O Si O O O Si Si Si Si O O Si O O O Si O Si O O O O O O O Si O O O Si O Si O O Si Si O O Si O Si O O Si Si O O O Si O Si O O Si O Si O O O O Hf Hf O Hf Hf O O O O O O O O Hf O O Hf Hf O Hf O Hf Hf O O O Hf O Hf Hf O Hf O Hf O O O O Hf O Hf Hf O Hf O Hf O Hf O O O O O O O O O O O O O O O Hf Hf Hf O O Ga O Ga Ga O O O O O O O O Ce Ga O O O O Ce Ce O Ce", "tags": "0001000011000001111000010111010011111001001001101011111011010011100111102112122122111112222121222111112112221121221212221112111222121122212121121111111111111111111111", "positions_angstrom": [[8.595, 2.858, 5.194], [7.49, 2.323, 7.505], [4.572, 2.184, 7.789], [4.78, 6.747, 11.613], [8.938, 7.068, 8.446], [7.246, 3.088, 6.096], [4.482, 1.883, 6.2], [7.182, 4.684, 6.378], [8.252, 3.387, 12.05], [3.574, 0.555, 9.679], [0.291, 10.341, 7.859], [3.583, 8.041, 5.742], [9.866, 8.601, 6.153], [5.073, 6.066, 6.307], [10.054, 2.414, 5.797], [10.31, 4.792, 11.553], [2.243, 5.663, 12.039], [4.781, 1.563, 9.322], [4.549, 2.772, 10.345], [5.875, 2.416, 5.516], [7.478, 7.368, 6.344], [3.532, 6.531, 6.347], [8.811, 2.454, 8.427], [5.451, 8.106, 10.996], [6.568, 6.095, 6.881], [8.864, 3.681, 9.46], [2.006, 9.203, 10.507], [4.369, 2.61, 11.955], [2.935, 6.519, 7.867], [3.494, 5.088, 9.908], [10.207, 0.818, 5.459], [3.209, 9.513, 6.33], [4.37, 4.202, 12.342], [0.533, 9.014, 11.213], [0.276, 10.005, 12.428], [3.11, 1.788, 12.543], [9.014, 1.142, 9.342], [2.65, 5.409, 5.533], [6.499, 6.269, 8.502], [6.129, 0.793, 9.959], [4.184, 0.282, 5.955], [2.167, 3.931, 6.074], [1.041, 5.8, 9.579], [8.343, 9.506, 7.971], [10.048, 2.59, 7.407], [7.674, 6.782, 9.507], [5.593, 1.578, 12.438], [9.527, 10.202, 8.869], [8.067, 5.739, 10.656], [0.786, 3.398, 5.37], [3.799, 5.456, 11.469], [1.253, 8.887, 15.652], [9.904, 9.26, 10.083], [4.435, 8.492, 9.821], [0.859, 5.963, 11.186], [2.064, 4.099, 7.708], [3.231, 9.497, 9.502], [4.637, 8.631, 15.189], [1.741, 9.798, 5.735], [8.858, 4.366, 10.926], [8.673, 8.107, 7.177], [3.147, 9.31, 7.932], [0.422, 7.436, 11.571], [5.337, 6.294, 16.438], [4.993, 6.995, 15.009], [3.262, 2.797, 5.669], [2.335, 5.307, 8.779], [6.946, 7.956, 10.384], [5.465, 9.498, 11.932], [6.397, 0.411, 11.568], [6.473, 9.11, 17.458], [0.245, 10.005, 6.269], [3.827, 2.856, 23.739], [2.433, 1.5, 18.645], [4.964, 6.616, 20.156], [1.386, 2.856, 23.799], [1.281, 10.313, 18.602], [2.535, 4.605, 23.374], [9.035, 8.105, 21.785], [9.125, 9.97, 13.657], [10.447, 6.354, 22.275], [9.076, 9.86, 23.735], [7.676, 1.176, 17.782], [8.257, 6.295, 16.069], [1.193, 7.262, 15.913], [5.259, 9.922, 20.217], [7.095, 3.504, 16.526], [9.075, 2.859, 23.738], [6.634, 2.857, 23.792], [2.534, 1.105, 23.373], [6.315, 1.108, 21.974], [4.254, 8.322, 18.332], [7.781, 4.607, 23.366], [4.334, 4.732, 19.419], [1.386, 9.853, 23.798], [10.448, 2.857, 22.269], [9.038, 1.113, 21.781], [4.6, 9.67, 16.88], [6.282, 2.627, 18.142], [7.684, 6.903, 19.622], [7.59, 2.851, 19.742], [10.355, 10.008, 20.183], [2.534, 8.104, 23.375], [3.985, 0.745, 15.521], [3.166, 2.23, 16.765], [5.196, 6.357, 22.265], [6.311, 4.608, 21.975], [7.782, 8.106, 23.367], [9.088, 1.51, 14.551], [8.907, 1.251, 19.667], [3.787, 1.108, 21.787], [10.164, 2.689, 20.163], [6.635, 6.358, 23.791], [3.828, 9.86, 23.745], [9.413, 8.176, 19.697], [3.786, 8.111, 21.788], [3.04, 7.815, 19.799], [7.784, 1.108, 23.365], [1.063, 1.106, 21.983], [10.45, 9.855, 22.268], [10.099, 6.225, 20.101], [8.345, 4.852, 19.729], [3.129, 3.477, 15.13], [5.197, 2.857, 22.266], [3.644, 6.337, 14.394], [10.318, 3.951, 14.505], [10.012, 0.685, 17.955], [1.061, 4.608, 21.988], [1.388, 6.354, 23.806], [3.83, 6.357, 23.742], [4.841, 2.782, 20.088], [6.635, 9.858, 23.793], [1.204, 1.932, 16.32], [9.413, 8.252, 17.719], [9.032, 4.613, 21.782], [3.784, 4.611, 21.785], [9.076, 6.356, 23.746], [2.701, 9.872, 19.963], [1.063, 8.101, 21.986], [8.444, 9.854, 17.016], [5.196, 9.858, 22.269], [6.239, 8.372, 19.343], [7.747, 9.446, 15.211], [6.312, 8.108, 21.976], [3.925, 0.923, 19.795], [8.968, 8.041, 13.416], [9.156, 2.975, 13.527], [7.878, 7.464, 14.721], [2.091, 9.229, 14.281], [6.264, 6.947, 14.032], [9.352, 4.586, 18.069], [2.646, 5.852, 19.142], [7.842, 0.169, 12.157], [1.205, 4.557, 16.754], [1.16, 8.106, 18.984], [4.266, 3.645, 17.712], [3.591, 10.426, 13.589], [6.864, 5.321, 16.736], [10.311, 9.641, 15.537], [7.914, 9.602, 19.544], [2.182, 9.583, 16.879], [4.819, 1.021, 17.903], [9.939, 2.825, 16.491], [0.525, 6.172, 17.819], [6.393, 4.799, 18.696], [2.015, 5.044, 14.702]]}, "structure_after_r2SCAN": {"cell_angstrom": [10.5, 10.5, 29.0], "elements": "O O O O O Si Si O O O O O O O Si O O Si O O O Si Si Si Si O O Si O O O Si O Si O O O O O O O Si O O O Si O Si O O Si Si O O Si O Si O O Si Si O O O Si O Si O O Si O Si O O O O Hf Hf O Hf Hf O O O O O O O O Hf O O Hf Hf O Hf O Hf Hf O O O Hf O Hf Hf O Hf O Hf O O O O Hf O Hf Hf O Hf O Hf O Hf O O O O O O O O O O O O O O O Hf Hf Hf O O Ga O Ga Ga O O O O O O O O Ce Ga O O O O Ce Ce O Ce", "tags": "0001000011000001111000010111010011111001001001101011111011010011100111102112122122111112222121222111112112221121221212221112111222121122212121121111111111111111111111", "positions_angstrom": [[8.595, 2.858, 5.194], [7.49, 2.323, 7.505], [4.572, 2.184, 7.789], [4.758, 6.818, 11.56], [8.938, 7.068, 8.446], [7.246, 3.088, 6.096], [4.482, 1.883, 6.2], [7.182, 4.684, 6.378], [8.196, 3.463, 12.036], [3.548, 0.59, 9.696], [0.291, 10.341, 7.859], [3.583, 8.041, 5.742], [9.866, 8.601, 6.153], [5.073, 6.066, 6.307], [10.054, 2.414, 5.797], [10.307, 4.814, 11.528], [2.238, 5.686, 12.005], [4.762, 1.591, 9.315], [4.541, 2.825, 10.307], [5.875, 2.416, 5.516], [7.478, 7.368, 6.344], [3.532, 6.531, 6.347], [8.811, 2.454, 8.427], [5.478, 8.168, 10.989], [6.568, 6.095, 6.881], [8.856, 3.692, 9.45], [2.019, 9.182, 10.49], [4.365, 2.714, 11.914], [2.935, 6.519, 7.867], [3.49, 5.101, 9.902], [10.207, 0.818, 5.459], [3.209, 9.513, 6.33], [4.444, 4.293, 12.303], [0.539, 9.034, 11.197], [0.302, 10.11, 12.342], [3.065, 1.953, 12.492], [9.02, 1.144, 9.342], [2.65, 5.409, 5.533], [6.499, 6.269, 8.502], [6.119, 0.845, 9.934], [4.184, 0.282, 5.955], [2.167, 3.931, 6.074], [1.036, 5.831, 9.558], [8.343, 9.506, 7.971], [10.048, 2.59, 7.407], [7.669, 6.806, 9.498], [5.533, 1.626, 12.408], [9.527, 10.202, 8.869], [8.064, 5.77, 10.647], [0.786, 3.398, 5.37], [3.803, 5.517, 11.446], [1.227, 9.135, 15.576], [9.906, 9.237, 10.065], [4.488, 8.578, 9.803], [0.852, 5.989, 11.159], [2.064, 4.099, 7.708], [3.24, 9.523, 9.495], [4.572, 8.962, 15.063], [1.741, 9.798, 5.735], [8.848, 4.397, 10.904], [8.673, 8.107, 7.177], [3.147, 9.31, 7.932], [0.434, 7.459, 11.602], [5.2, 6.613, 16.274], [4.889, 7.318, 14.848], [3.262, 2.797, 5.669], [2.335, 5.307, 8.779], [6.963, 7.995, 10.367], [5.492, 9.569, 11.91], [6.384, 0.484, 11.538], [6.397, 9.47, 17.334], [0.245, 10.005, 6.269], [3.74, 3.236, 23.601], [2.359, 1.856, 18.5], [4.875, 6.992, 20.018], [1.298, 3.235, 23.661], [1.197, 10.678, 18.442], [2.448, 4.984, 23.236], [8.948, 8.484, 21.647], [9.155, 10.176, 13.586], [10.359, 6.734, 22.137], [8.988, 10.239, 23.597], [7.581, 1.52, 17.674], [8.116, 6.59, 15.944], [1.163, 7.517, 15.871], [5.174, 10.302, 20.07], [6.964, 3.823, 16.392], [8.988, 3.239, 23.6], [6.546, 3.236, 23.654], [2.447, 1.484, 23.235], [6.228, 1.487, 21.836], [4.191, 8.673, 18.21], [7.694, 4.986, 23.228], [4.267, 5.093, 19.28], [1.298, 10.233, 23.66], [10.361, 3.236, 22.131], [8.95, 1.493, 21.643], [4.526, 10.01, 16.768], [6.193, 2.966, 18.016], [7.611, 7.26, 19.492], [7.51, 3.229, 19.603], [10.287, 10.385, 20.035], [2.447, 8.483, 23.237], [3.874, 1.048, 15.356], [3.098, 2.583, 16.599], [5.109, 6.737, 22.127], [6.223, 4.987, 21.837], [7.694, 8.485, 23.229], [9.035, 1.69, 14.567], [8.814, 1.616, 19.546], [3.7, 1.487, 21.649], [10.095, 3.039, 19.991], [6.547, 6.737, 23.652], [3.74, 10.239, 23.606], [9.346, 8.548, 19.558], [3.699, 8.49, 21.65], [2.968, 8.209, 19.682], [7.697, 1.487, 23.226], [0.976, 1.485, 21.845], [10.363, 10.234, 22.13], [10.03, 6.593, 19.972], [8.245, 5.221, 19.602], [3.049, 3.849, 14.995], [5.11, 3.236, 22.128], [3.535, 6.685, 14.218], [10.164, 4.222, 14.485], [9.924, 1.041, 17.808], [0.974, 4.987, 21.85], [1.3, 6.734, 23.668], [3.743, 6.737, 23.604], [4.764, 3.137, 19.939], [6.548, 10.237, 23.655], [1.164, 2.182, 16.173], [9.32, 8.587, 17.588], [8.945, 4.992, 21.644], [3.696, 4.99, 21.647], [8.988, 6.736, 23.608], [2.618, 10.24, 19.817], [0.976, 8.481, 21.848], [8.358, 10.192, 16.892], [5.109, 10.237, 22.131], [6.167, 8.736, 19.229], [7.695, 9.708, 15.089], [6.225, 8.487, 21.838], [3.834, 1.294, 19.665], [8.959, 8.26, 13.348], [9.056, 3.149, 13.551], [7.77, 7.759, 14.606], [2.055, 9.391, 14.186], [6.159, 7.285, 13.865], [9.283, 4.955, 17.961], [2.562, 6.218, 19.015], [7.844, 0.329, 12.106], [1.164, 4.806, 16.689], [1.076, 8.465, 18.864], [4.159, 4.008, 17.587], [3.552, 10.588, 13.49], [6.724, 5.638, 16.593], [10.302, 9.891, 15.436], [7.846, 9.961, 19.408], [2.145, 9.876, 16.769], [4.732, 1.378, 17.728], [9.92, 3.148, 16.475], [0.54, 6.447, 17.823], [6.296, 5.165, 18.555], [1.884, 5.408, 14.627]]}, "run_times": ["melt and quench of 2 cells with the learned potential PET-MAD, 64 runs (166 atoms): 2,570 to 5,156 s each on 4 vCPUs (AMD EPYC, Intel Xeon).", "r²SCAN relaxation, 128 runs (166 atoms): 388 to 4,850 s each on 16 vCPUs (AMD EPYC, Intel Xeon).", "HSE06 single point, 4 runs (166 atoms): 879 to 1,239 s each on 16 vCPUs (AMD EPYC, Intel Xeon)."]}